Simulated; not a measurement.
{"material": "A free film of monoclinic (P2₁/c) ZrO2 with (001) faces, 4 layers of cations thick, at its crystal's own lattice, with 2 × (H2O taken up) on each face of the cell", "series": ["A free film of monoclinic (P2₁/c) ZrO2 with (001) faces, 4 layers of cations thick, at its crystal's own lattice, with both faces ended alike. What changes is the ending.", "A free film of monoclinic (P2₁/c) ZrO2 with (001) faces, at its crystal's own lattice, with 2 × (H2O taken up) on each face of the cell. What changes is the thickness.", "A free film of a compound in the phase monoclinic (P2₁/c) with (001) faces, 4 layers of cations thick, at its crystal's own lattice, with 2 × (H2O taken up) on each face of the cell. What changes is the compound.", "A free film of ZrO2 with faces that come from the fluorite cube's {100}, 4 layers of cations thick, at its crystal's own lattice, with 2 × (H2O taken up) on each face of the cell. What changes is the phase and its face."], "method": "Plane-wave PAW DFT in VASP 6.6.1, with static nuclei and a 600 eV cutoff, on a neutral periodic film of Zr8O20H8 with 14 Å of vacuum and a dipole correction. It was cut from the crystal's r²SCAN+rVV10 structure (indexed on a cell of 5.130, 5.234 and 5.291 Å at 90.0°, 99.1° and 90.0°), with a face of 5.130 × 5.234 Å at 90.0°. Energies are on a 2×2 k-mesh that is shifted off Γ. Levels are on a 2×2 one with Γ, which can miss a band's edge, and so are HSE06's energies, as differences from r²SCAN+rVV10's. One-shot HSE06 is HSE06's energy and levels on r²SCAN+rVV10's orbitals, without self-consistency. There is no vibrational energy, substrate or electrode. The learned potential PET-MAD, with an electrostatic term of ours, relaxed 549 arrangements of a face on 1 cut of the crystal, with the inside held, and then 48 whole films. It also relaxed 1 start made from the forms that like films take at another thickness or strain, in a smaller cell or in a like compound. With steps from PET-MAD, r²SCAN+rVV10 relaxed 3 structures, and this is the lowest that keeps the phase. The others ended +0.03 and +0.06 eV from it. No larger cell was searched, and no other phase unless this film or a like one fell into it. Every atom was free, with no symmetry. The other functionals' values are single points on that structure and on its crystal's. By our own marks, a film keeps its phase if at most a twentieth of its middle layers' bonds break, as few are new, and as vectors they lie within 0.42 Å of the crystal's on average. A bond that moves by over 1.2 Å counts as broken.", "known_errors": ["r²SCAN+rVV10's adsorption energies of water, with no vibrations, against 10 heats measured on oxides' powders: 39% off on average (our mark is 25%), and 10 are too large in size; the changes between them are 59% off (mark 50%), and 26 of 33 go the right way. This missed our marks.", "r²SCAN+rVV10's adsorption energies of water and ammonia, with no vibrations, against 6 from thermal desorption off single faces of TiO2 and MgO: 24% off on average (our mark is 25%), and 5 are too large in size; the changes between them are 40% off (mark 50%), and 6 of 6 go the right way. This met our marks.", "r²SCAN+rVV10's surface energies with water, against 7 measured on powders: 62% off on average (our mark is 25%), and 0 are too large in size; the changes between them are 92% off (mark 50%), and 13 of 17 go the right way. This missed our marks.", "The crystals' ionisation energies in HSE06, one-shot or self-consistent, against 9 from photoemission on oxides and GaN: 7% off on average (our mark is 10%), and 3 are too large in size; the changes between them are 71% off (mark 50%), and 24 of 27 go the right way. This missed our marks.", "A search with twice the effort, from another seed, found a lower form, by over 0.02 J/m², in 3 of 34 films with an ending or moved ions that keep their phase. The largest gain was 0.09 J/m², or 8% of their mean surface energy.", "The records give the forms so found, but a film with no such start may have missed as much.", "With hydrogen on the faces, the levels depend on which of several nearly tied arrangements is lowest. In 33 of our first 94 watered films with several forms, those within 0.1 eV of each other differed by over 0.5 eV in the vacuum's step, and by up to 1.9 eV, or 30% of an ionisation energy.", "In PBEsol, Quantum ESPRESSO's energies for each area differ from VASP's by 1.1% on average, in 82 of our bare films.", "On average over the 319 of our bare ZrO2 films that had both, one-shot HSE06 differs from self-consistent HSE06 by 0.2% in the energy for each area, +0.05 eV (+0.6%) in the ionisation energy and +0.12 eV (+2.4%) in the gap."], "thickness_at_the_crystal's_density_nm": 1.04, "r²SCAN+rVV10_phase": "Of the 42 bonds that its middle has as cut, it has broken 0, and it has made 0 new. As vectors they lie 0.07 Å from the crystal's. The coordination there is 6.7. So it keeps its phase.", "energies": {"about": "The film's energy over that of its crystal and the gases, for the area of its two faces, so it's their mean. The cell takes up 4 H2O, as free molecules at 0 K.", "surface_energy_J_per_m2": {"r²SCAN+rVV10": -0.054, "r²SCAN": -0.094, "PBEsol": -0.134, "LDA": -0.381, "one-shot HSE06": 0.026, "HSE06": 0.021}, "the_compound's_usual_phase": "monoclinic (P2₁/c)", "the_film's_energy_over_that_phase's_crystal_and_the_gases_meV_per_cation": {"r²SCAN+rVV10": -22.7, "r²SCAN": -39.6, "PBEsol": -56.3, "LDA": -159.4, "one-shot HSE06": 10.8, "HSE06": 8.6}, "coverage": "7.45 × (H2O taken up) per nm²", "energy_of_the_change_from_the_bare_film_eV": {"for": "each (H2O taken up)", "r²SCAN+rVV10": -1.547, "r²SCAN": -1.38, "PBEsol": -1.388, "LDA": -1.838, "one-shot HSE06": -1.193, "HSE06": -1.198, "methods_agree_on_the_sign": "yes"}}, "r²SCAN+rVV10_stress": {"about": "The film's stress beyond its crystal's, as the mean of its two faces. It's positive where a face would shrink, and x is along the cell's first axis.", "surface_stress_N_per_m": {"xx": 0.1, "yy": 1.43, "xy": 0.55}}, "levels_eV": {"the_top's_vacuum_over_the_bottom's": {"r²SCAN+rVV10": 0.0, "r²SCAN": 0.0, "PBEsol": 0.0, "LDA": 0.0, "HSE06": 0.0}, "about_the_edges": "Against the vacuum beside each face. The film's own edges are its last filled and first empty levels, wherever in the film they lie. The crystal's edges are those of the bulk, placed by the mean potential at the middle layers' cations, so they leave out surface states and confinement.", "the_film's_own_edges": {"r²SCAN+rVV10": {"top": {"ionisation_energy": 6.51, "electron_affinity": 2.22}, "bottom": {"ionisation_energy": 6.51, "electron_affinity": 2.22}, "gap": 4.28}, "one-shot HSE06": {"top": {"ionisation_energy": 7.26, "electron_affinity": 1.78}, "bottom": {"ionisation_energy": 7.26, "electron_affinity": 1.78}, "gap": 5.48}, "HSE06": {"top": {"ionisation_energy": 7.23, "electron_affinity": 1.84}, "bottom": {"ionisation_energy": 7.23, "electron_affinity": 1.84}, "gap": 5.39}}, "the_crystal's_edges": {"r²SCAN+rVV10": {"top": {"ionisation_energy": 6.39, "electron_affinity": 2.25}, "bottom": {"ionisation_energy": 6.39, "electron_affinity": 2.25}, "gap": 4.14}, "one-shot HSE06": {"top": {"ionisation_energy": 7.12, "electron_affinity": 1.81}, "bottom": {"ionisation_energy": 7.12, "electron_affinity": 1.81}, "gap": 5.31}, "HSE06": {"top": {"ionisation_energy": 7.1, "electron_affinity": 1.88}, "bottom": {"ionisation_energy": 7.1, "electron_affinity": 1.88}, "gap": 5.22}}, "change_in_the_crystal's_ionisation_energy_from_the_bare_film_as_the_faces'_mean": {"r²SCAN+rVV10": -1.25, "one-shot HSE06": -1.26, "HSE06": -1.26, "methods_agree_on_the_sign": "yes"}}, "r²SCAN+rVV10_structure": {"about": "Coordinations are Hoppe's effective ones, with their weighted bond lengths. An anion's charge is Bader's, with its hydrogens'. A face's anions are those down to 1.2 Å under its outer layer of cations.", "space_group_within_0.05_A": "P-1", "its_cut_leaves_two_like_faces": true, "the_crystal": {"coordination": 6.7, "bond_A": 2.143, "bader_charge_e": 2.67, "anions": ["4 O on 3 cations at 2.10 Å, -1.31 e", "4 O on 4 cations at 2.21 Å, -1.36 e"]}, "layers_of_cations_from_the_top": {"coordination": [6.6, 6.7, 6.7, 6.6], "bond_A": [2.148, 2.14, 2.14, 2.148], "bader_charge_e": [2.67, 2.67, 2.67, 2.67]}, "spacings_between_them_A": [2.644, 2.619, 2.644], "their_changes_from_the_crystal's_percent": [1.2, 0.3, 1.2], "each_face's_anions_and_any_foreign_ones_inside": {"top": ["1 O on 2 cations at 2.04 Å, -1.28 e", "1 O on 3 cations at 2.11 Å, -1.31 e", "1 O on 4 cations at 2.22 Å, -1.35 e", "2 OH on 2 cations at 2.20 Å, -0.71 e", "1 OH2 on 1 cation at 2.38 Å, +0.01 e"], "bottom": ["1 O on 2 cations at 2.04 Å, -1.28 e", "1 O on 3 cations at 2.11 Å, -1.31 e", "1 O on 4 cations at 2.22 Å, -1.35 e", "2 OH on 2 cations at 2.20 Å, -0.71 e", "1 OH2 on 1 cation at 2.38 Å, +0.01 e"]}, "cell_A": [[5.13, 0.0, 0.0], [0.0, 5.234, 0.0], [0.0, 0.0, 26.3]], "fractional_positions": {"O": "0.9152 0.7676 0.7340; 0.6042 0.2814 0.7013; 0.4407 0.7722 0.6895; 0.1166 0.1566 0.6705; 0.9943 0.6585 0.6327; 0.6457 0.2373 0.6047; 0.5521 0.7540 0.5938; 0.1985 0.3391 0.5687; 0.0856 0.8371 0.5317; 0.7299 0.2592 0.5048; 0.6353 0.7440 0.4951; 0.2795 0.1660 0.4683; 0.1669 0.6641 0.4313; 0.8130 0.2488 0.4062; 0.7195 0.7653 0.3953; 0.3710 0.3441 0.3673; 0.2489 0.8459 0.3295; 0.9247 0.2303 0.3105; 0.7614 0.7211 0.2987; 0.4509 0.2352 0.2660", "H": "0.5197 0.2372 0.7328; 0.8370 0.5982 0.7308; 0.1034 0.7459 0.7305; 0.2395 0.0178 0.6804; 0.1260 0.9847 0.3196; 0.2628 0.2573 0.2694; 0.5296 0.4044 0.2692; 0.8465 0.7658 0.2673", "Zr": "0.7523 0.9523 0.6577; 0.3452 0.4718 0.6429; 0.8609 0.5405 0.5578; 0.4239 0.0453 0.5418; 0.9412 0.9578 0.4582; 0.5042 0.4627 0.4422; 0.0201 0.5306 0.3571; 0.6129 0.0501 0.3423"}}, "run_times": ["a crystal's r²SCAN+rVV10 relaxation in VASP, with steps from PET-MAD (12 atoms): 274 s on 16 vCPUs (AMD EPYC).", "a search of the faces with the learned potential PET-MAD, 5 runs (24 to 36 atoms): 89 to 266 s each on 16 vCPUs (AMD EPYC, Intel Xeon).", "a film's r²SCAN+rVV10 relaxation in VASP, with steps from PET-MAD, 4 runs (24 to 36 atoms): 290 to 460 s each on 16 vCPUs (AMD EPYC, Intel Xeon).", "relaxations with the learned potential PET-MAD, 3 runs (24 to 36 atoms): 26 to 31 s each on 8 vCPUs (AMD EPYC).", "a film's single points in VASP, in r²SCAN+rVV10, r²SCAN, PBEsol and the LDA, with Bader's charges by critic2, 2 runs (24 to 36 atoms): 282 to 425 s each on 16 vCPUs (AMD EPYC).", "a film's one-shot HSE06 single point in VASP, after one in r²SCAN+rVV10, 2 runs (24 to 36 atoms): 236 to 265 s each on 16 vCPUs (AMD EPYC).", "a film's HSE06 single point in VASP, after one in r²SCAN+rVV10, 2 runs (24 to 36 atoms): 1,184 to 2,205 s each on 16 vCPUs (AMD EPYC).", "a crystal's single points in VASP, in r²SCAN+rVV10, r²SCAN, PBEsol and the LDA, with Bader's charges by critic2 (12 atoms): 157 s on 8 vCPUs (Intel Xeon).", "a crystal's one-shot HSE06 single point in VASP, after one in r²SCAN+rVV10, 2 runs (12 atoms): 108 to 197 s each on 8 vCPUs (AMD EPYC, Intel Xeon).", "a crystal's HSE06 single point in VASP, after one in r²SCAN+rVV10 (12 atoms): 645 s on 16 vCPUs (Intel Xeon).", "a crystal's single points in VASP, in r²SCAN+rVV10, r²SCAN, PBEsol and the LDA, with Bader's charges by critic2 (12 atoms): 179 s on 16 vCPUs (AMD EPYC).", "a crystal's HSE06 single point in VASP, after one in r²SCAN+rVV10 (12 atoms): 1,148 s on 32 vCPUs (AMD EPYC).", "a molecule's r²SCAN+rVV10 relaxation in VASP, and its single points in the other functionals (3 atoms): 457 s on 16 vCPUs (AMD EPYC)."]}